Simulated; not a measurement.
{"formula": "MgZrCoNi", "space_group": "F-43m", "property": "altermagnetism and spin splitting", "method": {"name": "r²SCAN", "program": "dft", "known_error": "Its classing of a given order agreed with a second analysis for all 137 antiferromagnets in our tests, so it is as sure as the calculated order and structure."}, "notes": ["The remaining notes are on the crystal's structure and ground state.", "r²SCAN puts the magnetic metals Cr, Fe and Co too low in energy beside many of their compounds, so one that has been made can seem unstable, most of all where that element is among its competing phases.", "r²SCAN can give a metal moments that are too large, or that the real one lacks, and can choose the wrong order."], "structure": {"cell": {"a": 6.227}, "sites": [["Mg", "4a", 0, 0, 0], ["Zr", "4b", 0.5, 0.5, 0.5], ["Co", "4c", 0.25, 0.25, 0.25], ["Ni", "4d", 0.75, 0.75, 0.75]], "relaxed_in": "r²SCAN", "starting_structure": "a calculated one from the Alexandria database"}, "values": {"is_altermagnet": false, "largest_spin_moment_within_a_sphere_μB": 1.46}, "ground_state": {"method": "r²SCAN", "program": "dft", "energy_above_hull_meV_per_atom": 36, "magnetic_order": "antiferromagnetic"}, "notes_on_the_results": {"notes": ["In the calculated order, spins are opposed in 2/3 of the Co–Co pairs at 4.40 Å and in none at 6.23 Å. The real crystal's pattern can be another.", "It isn't an altermagnet, since a translation takes one spin's atoms to the other's, which makes the two spins' bands the same at every k-point. None of the orders that were searched is one."]}}